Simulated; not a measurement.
{"material": "amorphous SiO₂/largely crystalline HfO₂ with an oxide layer of 50% Ga and 50% Ti", "family": "dipole layers between amorphous silica and largely crystalline hafnia", "design": {"dopant": "Ga", "codopant": "Ti", "share": 50}, "added_cations_1e14_per_cm2": {"Ga": 3.63, "Ti": 3.63}, "method": "Learned potentials made this structure. NEP89 quenched the two films, and PET-MAD relaxed them, and then, with every mass set to 25 u, melted the middle of the stack at 5000 K, held it at 3200 K for 4.5 ps, cooled it to 1400 K in 9 ps and then to 100 K, and relaxed it. r²SCAN at 500 eV (PAW, Γ point, dipole correction) then relaxed it for up to 12 steps, towards 0.12 eV/Å. Atoms tagged 0 stayed where the potentials put them, and those tagged 2 moved as one body. The undoped stacks' and crystalline oxides' values were calculated beforehand in the DFT code, with the same PAW files. A threshold shift is the vacuum step of a blank, which is the same stack with a layer of HfO₂, less this stack's.", "check_against_measurements": "This method missed its check: for six elements, differences between mean shifts were 0.32 V off, where 0.25 was allowed and predicting no change gives 0.44. That supports a large change's direction, and not its size. The other quantities are unchecked. No measured shift was compared for Ga. Measured with Ti alone, in other stacks: about +0.25 V for 1 nm of its oxide (Maeng et al., Applied Physics Letters 96, 082905, 2010).", "limits": "There is no silicon channel, gate metal or fixed charge, and the layer was put at the interface by hand. The potentials have no explicit long-range electrostatics. PET-MAD's energies favour large dipoles more than r²SCAN's do, so it probably exaggerates differences between layers. The slab's free faces can set its gap. The melt's height is fixed by an assumed volume for each oxide, which the added thickness mostly repeats.", "note": "This is one small glass. Its step scatters from glass to glass by 0.6 to 1.2 V, depending on the layer, so only the mean of many is a prediction. A state's shares are as the DFT code divides it among the atoms, and another division would give other shares.", "zero_of_the_shifts": "The blank only adds HfO₂ to HfO₂, which should shift nothing, yet its vacuum step lies 0.26 ± 0.05 V from that of the stack with no layer, for an unknown cause. So the zero of these shifts is unsure by about that much, and those from the blank were mostly more negative than the measured ones.", "threshold_shift_of_all_cells_V": {"mean": 0.102, "standard_error": 0.063, "cells": 127, "mean_from_the_stack_with_no_layer": 0.364}, "r2SCAN": {"vacuum_step_hafnia_less_silica_eV": -1.655, "slab_gap_eV": 3.288, "highest_filled_state_shares": {"Si": 0.0, "O": 0.95, "Hf": 0.04, "Ti": 0.0, "Ga": 0.0}, "lowest_empty_state_shares": {"Si": 0.02, "O": 0.2, "Hf": 0.0, "Ti": 0.78, "Ga": 0.0}, "threshold_shift_V": -0.65, "largest_force_left_eV_per_angstrom": 0.081, "dopants": {"Ga": {"effective_coordination_number": 4.2, "oxygen_bond_angstrom": 1.862, "share_of_its_oxygens_on_Si": 0.44, "share_of_its_oxygens_on_Hf": 0.44}, "Ti": {"effective_coordination_number": 4.03, "oxygen_bond_angstrom": 1.86, "share_of_its_oxygens_on_Si": 0.57, "share_of_its_oxygens_on_Hf": 0.07}}, "Si_O_Si_bridges": 39, "oxygens_on_one_Si": 18, "O_O_bonds": 0}, "structure_from_the_learned_potentials": {"cell_angstrom": [10.5, 10.5, 29.0], "elements": "Si O Si Si Si O O Si O O Si O O O O O Si O Si O O O O Si O Si Si O O O O Si O O O Si Si Si O O O Si Si Si Si O Si O O O O O O Si O O Si O O O O O O O O O Si O O Si O O Hf Hf O O O O Hf O Hf O O O O O O O Hf O O O O Hf Hf O O O Hf Hf O O Hf Hf O O O Hf O O O O O O O Hf Hf O Hf O O O O O O O O Hf O Hf O Hf Hf O O Hf O Hf O Hf O Hf Hf O O Ti O O Ti Ga O O O O Ga O Ti Ti O O O Ga Ga O O O", "tags": "0001010000011000011101010110001101000011101101101010110000110100111010112122212111221112112122221221222122112211222122111122111212112112212211111111111111111111111111", "positions_angstrom": [[4.517, 4.554, 6.312], [3.075, 4.313, 7.006], [4.161, 9.939, 6.33], [6.616, 8.84, 12.015], [8.043, 7.101, 6.395], [4.073, 1.122, 10.4], [4.951, 3.144, 5.656], [3.866, 0.668, 8.81], [1.1, 3.578, 8.672], [8.564, 9.489, 8.761], [5.426, 1.963, 6.673], [0.076, 9.996, 10.766], [0.584, 0.055, 13.334], [9.339, 2.092, 8.401], [1.422, 2.11, 6.565], [8.844, 5.83, 5.799], [1.598, 0.598, 7.146], [5.494, 9.969, 12.333], [2.528, 5.403, 11.434], [7.945, 9.465, 11.304], [9.036, 8.365, 6.457], [5.43, 5.502, 12.261], [6.899, 2.22, 7.238], [7.92, 8.103, 14.705], [2.257, 0.732, 8.624], [5.158, 6.398, 10.955], [9.19, 9.175, 10.278], [7.51, 6.721, 7.893], [4.508, 1.939, 8.027], [8.569, 0.456, 6.504], [9.148, 5.676, 12.081], [10.279, 6.752, 11.618], [5.689, 4.797, 7.419], [1.724, 2.5, 18.031], [2.621, 10.382, 6.11], [6.006, 6.187, 8.192], [9.541, 4.578, 6.514], [8.461, 1.982, 7.019], [3.558, 6.403, 10.661], [5.903, 5.743, 9.71], [9.631, 7.618, 10.392], [9.264, 9.726, 7.294], [4.416, 5.049, 13.451], [1.909, 7.569, 16.351], [1.624, 3.633, 7.12], [3.723, 0.968, 13.357], [1.262, 10.42, 11.824], [5.227, 0.574, 5.858], [5.796, 7.866, 11.027], [0.638, 4.596, 6.255], [2.895, 3.838, 11.068], [5.017, 7.252, 7.471], [1.031, 5.848, 11.076], [3.998, 9.87, 13.002], [9.304, 4.631, 8.148], [4.519, 5.859, 5.321], [5.155, 7.275, 5.844], [0.322, 10.137, 7.338], [7.028, 7.968, 13.329], [1.648, 1.519, 11.693], [6.736, 7.377, 5.46], [8.686, 6.718, 15.053], [4.384, 8.617, 5.423], [4.37, 9.854, 7.969], [0.282, 7.723, 12.78], [9.482, 3.534, 10.546], [9.172, 4.058, 12.056], [8.979, 3.137, 5.998], [2.663, 9.562, 12.011], [10.008, 3.449, 9.033], [2.89, 5.544, 13.034], [7.866, 3.486, 12.856], [3.592, 2.83, 22.158], [1.736, 6.542, 19.563], [8.835, 1.419, 21.673], [3.594, 1.458, 23.633], [1.845, 3.948, 21.856], [3.566, 0.132, 19.46], [0.093, 2.833, 22.154], [6.015, 1.948, 14.91], [5.378, 1.079, 19.506], [8.911, 9.335, 14.572], [5.341, 1.419, 21.672], [3.59, 6.717, 23.604], [1.695, 2.702, 14.696], [0.02, 5.324, 19.734], [7.11, 0.022, 19.694], [1.847, 9.204, 21.844], [7.108, 9.074, 18.116], [7.086, 2.582, 20.01], [7.093, 4.278, 23.677], [2.249, 4.958, 18.495], [3.589, 4.275, 23.679], [0.096, 8.088, 22.125], [5.341, 5.426, 23.242], [8.841, 3.945, 21.862], [7.612, 4.019, 15.882], [3.598, 9.514, 23.663], [8.845, 0.163, 23.25], [10.451, 9.169, 18.281], [5.34, 3.946, 21.866], [0.095, 4.278, 23.671], [7.095, 8.084, 22.129], [4.981, 7.62, 15.644], [0.092, 6.718, 23.596], [5.338, 6.673, 21.65], [3.61, 2.61, 19.99], [8.814, 6.499, 19.508], [5.35, 9.202, 21.847], [1.845, 6.677, 21.646], [3.361, 8.294, 16.724], [4.943, 5.844, 14.772], [7.09, 1.46, 23.634], [0.097, 9.515, 23.663], [0.094, 1.459, 23.624], [8.811, 1.19, 19.525], [3.597, 8.085, 22.126], [7.09, 6.718, 23.605], [7.063, 3.82, 18.374], [3.564, 3.633, 16.088], [0.077, 7.891, 19.986], [8.833, 7.824, 17.993], [8.837, 6.674, 21.647], [7.099, 9.514, 23.668], [8.741, 5.166, 17.905], [1.665, 10.197, 17.935], [8.869, 2.679, 18.15], [1.844, 5.426, 23.235], [0.013, 0.042, 19.799], [7.09, 2.831, 22.16], [0.108, 2.564, 20.046], [3.647, 3.519, 18.139], [8.842, 5.425, 23.237], [7.144, 5.31, 19.781], [7.058, 7.882, 19.914], [5.348, 0.163, 23.251], [1.848, 1.421, 21.671], [0.124, 3.818, 18.382], [8.845, 9.203, 21.845], [1.848, 0.164, 23.248], [4.273, 3.412, 13.378], [1.774, 1.132, 19.532], [5.437, 6.562, 19.468], [5.711, 7.431, 17.693], [10.462, 3.509, 12.881], [4.165, 2.052, 15.002], [5.487, 2.43, 17.996], [1.188, 7.422, 17.807], [3.374, 2.216, 11.734], [0.078, 8.912, 14.112], [0.182, 4.467, 16.337], [5.393, 10.123, 17.884], [0.933, 8.638, 15.666], [8.82, 10.336, 17.872], [3.521, 10.066, 17.527], [3.665, 0.833, 16.148], [0.324, 2.013, 13.815], [7.601, 2.764, 14.559], [2.25, 6.2, 15.613], [9.244, 1.924, 14.712], [6.799, 8.526, 15.823], [8.989, 5.28, 16.068], [1.892, 4.38, 15.57], [3.582, 7.376, 19.901], [4.151, 8.788, 14.193], [5.115, 4.889, 18.407]]}, "structure_after_r2SCAN": {"cell_angstrom": [10.5, 10.5, 29.0], "elements": "Si O Si Si Si O O Si O O Si O O O O O Si O Si O O O O Si O Si Si O O O O Si O O O Si Si Si O O O Si Si Si Si O Si O O O O O O Si O O Si O O O O O O O O O Si O O Si O O Hf Hf O O O O Hf O Hf O O O O O O O Hf O O O O Hf Hf O O O Hf Hf O O Hf Hf O O O Hf O O O O O O O Hf Hf O Hf O O O O O O O O Hf O Hf O Hf Hf O O Hf O Hf O Hf O Hf Hf O O Ti O O Ti Ga O O O O Ga O Ti Ti O O O Ga Ga O O O", "tags": "0001010000011000011101010110001101000011101101101010110000110100111010112122212111221112112122221221222122112211222122111122111212112112212211111111111111111111111111", "positions_angstrom": [[4.517, 4.554, 6.312], [3.075, 4.313, 7.006], [4.161, 9.939, 6.33], [6.481, 8.755, 11.945], [8.043, 7.101, 6.395], [4.051, 1.077, 10.405], [4.951, 3.144, 5.656], [3.866, 0.668, 8.81], [1.1, 3.578, 8.672], [8.564, 9.489, 8.761], [5.426, 1.963, 6.673], [-0.013, 9.914, 10.717], [0.482, -0.089, 13.25], [9.339, 2.092, 8.401], [1.422, 2.11, 6.565], [8.844, 5.83, 5.799], [1.598, 0.598, 7.146], [5.424, 9.935, 12.303], [2.41, 5.307, 11.294], [7.845, 9.331, 11.262], [9.036, 8.365, 6.457], [5.289, 5.422, 12.19], [6.899, 2.22, 7.238], [7.726, 7.936, 14.586], [2.257, 0.732, 8.624], [5.036, 6.333, 10.891], [9.115, 9.09, 10.254], [7.51, 6.721, 7.893], [4.508, 1.939, 8.027], [8.569, 0.456, 6.504], [9.021, 5.604, 11.996], [10.176, 6.642, 11.507], [5.689, 4.797, 7.419], [1.41, 2.228, 17.844], [2.621, 10.382, 6.11], [6.006, 6.187, 8.192], [9.541, 4.578, 6.514], [8.461, 1.982, 7.019], [3.453, 6.286, 10.515], [5.906, 5.727, 9.704], [9.547, 7.532, 10.297], [9.264, 9.726, 7.294], [4.249, 4.937, 13.341], [1.633, 7.341, 16.181], [1.624, 3.633, 7.12], [3.568, 0.864, 13.279], [1.184, 10.332, 11.748], [5.227, 0.574, 5.858], [5.571, 7.846, 10.971], [0.638, 4.596, 6.255], [2.778, 3.741, 10.953], [5.017, 7.252, 7.471], [0.908, 5.734, 10.933], [3.899, 9.79, 12.895], [9.304, 4.631, 8.148], [4.519, 5.859, 5.321], [5.155, 7.275, 5.844], [0.322, 10.137, 7.338], [6.831, 7.806, 13.218], [1.52, 1.442, 11.643], [6.736, 7.377, 5.46], [8.478, 6.549, 14.931], [4.384, 8.617, 5.423], [4.37, 9.854, 7.969], [0.212, 7.595, 12.669], [9.449, 3.468, 10.527], [9.053, 3.987, 12.01], [8.979, 3.137, 5.998], [2.591, 9.49, 11.875], [10.008, 3.449, 9.033], [2.751, 5.457, 12.889], [7.719, 3.363, 12.709], [3.268, 2.509, 21.972], [1.42, 6.252, 19.383], [8.511, 1.098, 21.486], [3.27, 1.136, 23.446], [1.521, 3.627, 21.669], [3.258, -0.153, 19.264], [-0.231, 2.512, 21.967], [5.813, 1.752, 14.769], [5.074, 0.795, 19.317], [8.701, 9.176, 14.402], [5.016, 1.098, 21.486], [3.266, 6.396, 23.417], [1.528, 2.503, 14.573], [-0.299, 5.032, 19.548], [6.807, -0.26, 19.519], [1.523, 8.883, 21.658], [6.828, 8.812, 17.948], [6.769, 2.29, 19.827], [6.768, 3.957, 23.49], [1.938, 4.675, 18.321], [3.265, 3.954, 23.492], [-0.229, 7.766, 21.938], [5.016, 5.105, 23.055], [8.517, 3.624, 21.675], [7.378, 3.817, 15.65], [3.274, 9.192, 23.476], [8.521, -0.158, 23.063], [10.16, 8.899, 18.081], [5.016, 3.624, 21.68], [-0.23, 3.957, 23.484], [6.771, 7.763, 21.942], [4.775, 7.476, 15.514], [-0.232, 6.396, 23.41], [5.014, 6.352, 21.464], [3.288, 2.301, 19.808], [8.507, 6.222, 19.325], [5.026, 8.881, 21.66], [1.52, 6.356, 21.459], [3.085, 8.073, 16.52], [4.735, 5.694, 14.693], [6.766, 1.138, 23.447], [-0.228, 9.194, 23.476], [-0.23, 1.138, 23.437], [8.506, 0.906, 19.334], [3.272, 7.764, 21.939], [6.766, 6.397, 23.418], [6.744, 3.549, 18.216], [3.328, 3.476, 15.942], [-0.231, 7.597, 19.797], [8.543, 7.555, 17.818], [8.512, 6.353, 21.46], [6.775, 9.193, 23.481], [8.435, 4.899, 17.721], [1.359, 9.954, 17.74], [8.544, 2.411, 17.969], [1.52, 5.105, 23.048], [-0.294, -0.25, 19.611], [6.766, 2.51, 21.973], [-0.215, 2.265, 19.852], [3.333, 3.239, 17.974], [8.518, 5.104, 23.05], [6.837, 5.03, 19.601], [6.752, 7.593, 19.739], [5.023, -0.158, 23.064], [1.524, 1.1, 21.484], [-0.194, 3.537, 18.2], [8.521, 8.882, 21.658], [1.524, -0.158, 23.062], [4.11, 3.299, 13.265], [1.459, 0.852, 19.343], [5.125, 6.295, 19.289], [5.436, 7.162, 17.512], [10.318, 3.47, 12.887], [3.964, 1.899, 14.915], [5.184, 2.164, 17.814], [0.927, 7.16, 17.637], [3.26, 2.158, 11.685], [-0.118, 8.783, 13.97], [-0.089, 4.231, 16.173], [5.1, 9.847, 17.692], [0.628, 8.424, 15.562], [8.524, 10.075, 17.687], [3.218, 9.83, 17.341], [3.424, 0.679, 16.046], [0.15, 1.87, 13.673], [7.403, 2.553, 14.37], [1.939, 5.988, 15.411], [9.058, 1.72, 14.531], [6.612, 8.36, 15.713], [8.738, 5.072, 15.899], [1.628, 4.182, 15.427], [3.266, 7.082, 19.724], [4.003, 8.684, 14.062], [4.777, 4.612, 18.289]]}, "run_times": ["melt and quench of 2 cells with the learned potential PET-MAD, 64 runs (166 atoms): 3,446 to 5,649 s each on 4 vCPUs (AMD EPYC).", "r²SCAN relaxation, 128 runs (166 atoms): 92 to 744 s each on 16 vCPUs (AMD EPYC, Intel Xeon).", "HSE06 single point, 4 runs (166 atoms): 446 to 1,304 s each on 16 vCPUs (AMD EPYC, Intel Xeon)."]}